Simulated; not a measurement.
{"formula": "YCuZnSi2", "space_group": "I-4m2", "property": "electric field gradients and quadrupole couplings", "method": {"name": "r²SCAN", "program": "dft", "known_error": "In our tests on 74 crystals, 83 quadrupole couplings of various elements lay typically 10% from the measured ones, and within 25% four times in five, though small ones can be far off."}, "notes": ["The gradients are for atoms at rest. Vzz is the tensor's principal value of largest size. A coupling is the size of eQVzz/h, for the isotope's tabulated quadrupole moment Q (Stone, IAEA, INDC(NDS)-0833, 2021)."], "caution": "Some of these results are doubtful; see the notes after them.", "structure": {"cell": {"a": 4.012, "c": 10.106}, "sites": [["Y", "2a", 0, 0, 0], ["Cu", "2c", 0, 0.5, 0.25], ["Zn", "2d", 0, 0.5, 0.75], ["Si", "4e", 0, 0, 0.385]], "relaxed_in": "r²SCAN", "starting_structure": "a calculated one from the Alexandria database"}, "values": {"sites": {"Y": {"Vzz_1e21_V_per_m2": 2.24, "asymmetry": 0.0}, "Cu": {"Vzz_1e21_V_per_m2": -1.81, "asymmetry": 0.0, "Vzz_axis": "along c", "isotope": "63Cu", "quadrupole_coupling_size_MHz": 9.64, "highest_NQR_line_MHz": 4.82}, "Zn": {"Vzz_1e21_V_per_m2": -2.4, "asymmetry": 0.0, "isotope": "67Zn", "quadrupole_coupling_size_MHz": 7.08, "highest_NQR_line_MHz": 2.12}, "Si": {"Vzz_1e21_V_per_m2": 1.84, "asymmetry": 0.42}}}, "ground_state": {"method": "r²SCAN", "program": "dft", "energy_above_hull_meV_per_atom": 41, "magnetic_order": "none"}, "notes_on_the_results": {"notes": ["By Löwdin's projections, Cu's d orbitals hold 9.71 electrons, and dxy + dx²−y² − (dxz + dyz)/2 − dz² is +0.02, with z along the axis of Vzz. These counts move charge from anions to cations, so they compare only between sites with like neighbours, and to about 0.03 electron. A positive imbalance makes Vzz more positive, but uneven p orbitals, which aren't counted, often outweigh it.", "At Y, Zn and Si, a coarser mesh of k-points may change the gradient by up to a quarter, or by 0.04 × 10²¹ V/m² where it is small."]}, "run_times": {"this_property": ["r²SCAN single point with electric field gradients, 2 runs (5 atoms): 19 s (2,304 k-points) and 35 s (4,800 k-points) on 4 vCPUs (AMD EPYC).", "r²SCAN single point (5 atoms, 1,125 k-points): 13 s on 4 vCPUs (AMD EPYC).", "Together these used 4.5 vCPU-minutes."]}}